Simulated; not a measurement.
{"formula": "NaFeAs", "space_group": "P4/nmm", "property": "lattice thermal conductivity", "of": {"temperature_K": 600}, "method": {"name": "the phonons' Boltzmann equation with three-phonon, four-phonon and isotope scattering but none by spins, and wave-like tunnelling between branches, on forces from r²SCAN", "program": "The DFT code, phono3py 4.13 and FourPhonon 1.3, with our own scripts for the force constants", "known_error": "In our tests near 300 K, some in PBEsol, crystals that were too anharmonic for this method or had imaginary modes came out at 0.3 to 4 times the measured value."}, "notes": ["The crystal is taken as perfectly ordered, and any mixing of its elements on one kind of site, as in a solid solution, would usually lower the conductivity, and greatly if their masses differ widely.", "Wavevectors q are in the reciprocal axes of the conventional cell.", "The remaining notes are on the crystal's structure and ground state.", "In square sheets of Fe in tetrahedra, r²SCAN gives moments that are too large, and often a gap. Real crystals with such sheets are mostly metals, with smaller moments or, as in FeSe and LiFeAs, no magnetic order.", "r²SCAN can choose the wrong magnetic order, or give one to a crystal that really has none."], "caution": "Some of these results are doubtful; see the notes after them.", "values": {"conductivity_W_per_m_K": null}, "structure": {"origin_choice": 2, "cell": {"a": 4.044, "c": 6.919}, "sites": [["Na", "2c", 0.25, 0.25, 0.3514], ["Fe", "2a", 0.75, 0.25, 0], ["As", "2c", 0.25, 0.25, 0.7939]], "relaxed_in": "r²SCAN", "starting_structure": "a calculated one from the Materials Project"}, "ground_state": {"method": "r²SCAN", "program": "dft", "energy_above_hull_meV_per_atom": 0, "magnetic_order": "antiferromagnetic"}, "notes_on_the_results": {"notes": ["The conductivity isn't settled, since in displacements as large as thermal motion's at 600 K the cubic forces are 31.3% of the harmonic ones, and we trust force constants of the lattice at rest only up to 30%. Its phonons' widths are on average 3.0% of their frequencies. The fitted force constants give no imaginary phonon.", "The solution itself came to 2.21 W/(m K), as a mean over directions. That and the figures below may be far off, and count as no values. In our tests, crystals that were too anharmonic mostly came out at 0.4 to 0.9 times their measured conductivities, but CuI at 4 times. The force constants were fitted to the forces in 54 randomly displaced supercells, with Born charges found by perturbation theory with PBEsol+U, on the crystal as relaxed in that, with a U of 3.5 eV on Fe.", "By direction, the solution came to 2.67 W/(m K) in the plane of a and b, and 1.31 along c.", "The forces are those of the antiferromagnetic state that was calculated, at 0 K. Its spins then have less symmetry than the crystal, so the fit averages the force constants over their domains, and misses the harmonic forces by 11.4%. Heat that the spins carry is left out, and so is their scattering of phonons. That scattering would lower the lattice's part, above all where the spins are disordered. In our test at 300 K, MnF₂, MnO and MnTe, and NiO and Fe₂O₃ with a U, came out at 0.7 to 1.4 times their measured conductivities, but Cr₂O₃ at 3.4 times.", "The heat capacity is 2.16 MJ/(m³ K). In displacements as large as classical thermal motion's, the cubic forces are 31% of the harmonic ones. The strongest bonds set that figure, which says little of a loosely held atom. Over all the modes, most of which carry little heat, the phonons' widths are on average 3.0% of their frequencies, and would be 1.5% without four-phonon scattering. Four-phonon collisions make 25% of the scattering of those that carry the heat.", "Half of the heat is carried by phonons below 57 cm⁻¹, and nine tenths below 168, in a spectrum that reaches 262. Half is carried by free paths of over 9.9 nm, in modes that hold 1.9% of the heat capacity. Half is carried by phonons that are faster than 2.3 km/s, and half by those that live longer than 4.3 ps. These medians follow whichever modes still carry the heat, so more scattering can raise them. Those figures are of the mean over directions. In the worst one, half of the heat is carried by modes that hold 0.34% of the heat capacity, and the carriers' velocities have a median component that way of 1.7 km/s, and their lifetimes a median of 6.5 ps. In the best, those are 1.5%, 1.7 km/s and 3.8 ps.", "By frequency, in steps of 20 cm⁻¹ from zero, the shares of the heat are 8, 25, 20, 16, 10, 4, 2, 4, 3 and 5%, with 4% above 200. By branch, counted from the lowest at each wavevector, the first 6 carry 25, 28, 26, 1, 4 and 1%, and the other 12 together 14%.", "These are the 8 modes with the largest shares of the heat on this mesh of 2,025 wavevectors, each with its number of equivalent wavevectors, its frequency, speed and lifetime, and their joint share: branch 3 at q = (1/15, 0, 0), ×4, 26 cm⁻¹, 4.6 km/s, 34 ps, 4.7%; branch 3 at q = (1/15, 0, 1/9), ×8, 32 cm⁻¹, 4.1 km/s, 18 ps, 3.4%; branch 2 at q = (1/15, 1/15, 1/9), ×8, 27 cm⁻¹, 2.9 km/s, 27 ps, 2.2%; branch 2 at q = (1/15, 1/15, 0), ×4, 24 cm⁻¹, 3.0 km/s, 36 ps, 1.8%; branch 1 at q = (1/15, 0, 1/9), ×8, 20 cm⁻¹, 2.6 km/s, 25 ps, 1.8%; branch 1 at q = (1/15, 0, 0), ×4, 11 cm⁻¹, 2.1 km/s, 48 ps, 1.3%; branch 3 at q = (0, 0, 1/9), ×2, 22 cm⁻¹, 4.0 km/s, 26 ps, 1.3%; branch 3 at q = (2/15, 1/15, 1/9), ×16, 57 cm⁻¹, 3.9 km/s, 5.0 ps, 1.3%. The modes nearest Γ also stand for the longer waves that the mesh misses, so their shares, and those of the lowest frequencies, depend on the mesh. The four-phonon rates are sampled at random, so the lifetime and share of a mode that is scattered mostly that way can be far off.", "It would be 43% higher without four-phonon scattering, the same with one isotope of each element, and 1% lower by relaxation times, which treat every collision as resisting the flow. Tunnelling between modes gives 5% of it, or 0.12 W/(m K), which is left out of the shares of the heat above. Our own correction for the longest sound waves, which phono3py's mesh samples poorly, gives 9% of the conductivity. In grains of 100 nm, whose walls scatter every phonon, it is 1.81 W/(m K), or 82% as much. That includes 0.12 W/(m K) of tunnelling, which was calculated again with the walls' scattering added to the modes' widths. Of the heat in those grains, tunnelling aside, half is carried below 67 cm⁻¹ and nine tenths below 182, and the lowest three branches carry 75%. With tunnelling, the conductivity within such a grain is 2.22 W/(m K) along a, 2.22 along b and 1.00 along c. Tunnelling isn't calculated again for the mean values without four-phonon scattering and with one isotope of each element, but is held at 0.12 W/(m K).", "By the fitted force constants, the lowest optical mode at Γ is 107 cm⁻¹, moving the atoms mostly perpendicular to c, with 64% of its kinetic energy on As and 28% on Fe; and the lowest mode of the waves that double the cell, at Z, is 39 cm⁻¹, moving the atoms mostly perpendicular to c, with 51% of its kinetic energy on As and 41% on Fe. Under 40 cm⁻¹ the fit can be off by tens of cm⁻¹, and can hide a weak instability. A mode can be low because its atoms are heavy, so these shares needn't show which atom is held most loosely.", "A separate calculation of its harmonic spectrum, by frozen waves, found no imaginary mode at its own wavevectors.", "The remaining notes are on the crystal's structure and ground state.", "Learned potentials relaxed some other structures of this formula and put them higher, and DFT didn't calculate them, so one may still be lower.", "In its magnetic order, a distortion strains the crystal by up to 1.6%, which is averaged out in the structure that is given."]}, "run_times": {"this_property": ["Drawing of randomly displaced supercells: 1 s on 4 vCPUs (Intel Xeon).", "r²SCAN single point, 58 runs (spin-polarised): from 14 s (36 atoms, 6 k-points) to 65 s (60 atoms, 12 k-points) on 16 vCPUs (AMD EPYC), summing to 29 min.", "PBEsol+U single point, 3 runs (12 atoms, spin-polarised): from 9 s (48 k-points) to 18 s (160 k-points) on 4 vCPUs (AMD EPYC), summing to 42 s.", "PBEsol+U relaxation (12 atoms, 75 k-points, spin-polarised, 5 steps): 9 s on 16 vCPUs (AMD EPYC).", "PBEsol+U single point with band energies, 2 runs (12 atoms, 160 k-points, spin-polarised): 10 s (bands at 42 k-points) and 18 s (bands at 108 k-points) on 16 vCPUs (AMD EPYC).", "PBEsol+U single point with band energies, 2 runs (12 atoms, 160 k-points, spin-polarised): 15 s (bands at 6 k-points) and 23 s (bands at 36 k-points) on 4 vCPUs (AMD EPYC).", "PBEsol+U DFPT permittivity and Born charges with their ground state (12 atoms, 160 k-points, 640-point k-mesh for the field's response in a reduced basis, spin-polarised): 7.0 min on 16 vCPUs (AMD EPYC).", "phono3py and FourPhonon, phonon Boltzmann transport with three-phonon scattering and randomly sampled four-phonon processes, after a fit of force constants to given forces (6 atoms, 2,025 three-phonon q-points): 3.8 min on 16 vCPUs (AMD EPYC).", "Together these used 11 vCPU-hours."]}}